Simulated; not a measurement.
{"formula": "Sr2GeO4", "space_group": "Ama2", "property": "orbital make-up of the electronic states", "method": {"name": "r²SCAN, with Löwdin's projections of the states", "program": "our DFT code", "known_error": "In our tests on 61 crystals, our DFT code and VASP agreed within 0.05 eV on a centre and 1 point on a share nine times in ten, but another choice of orbitals often changes a share by 10 to 60% of itself, and typically moves a centre by 0.1 eV, or by 0.3 for an early metal's d and 0.7 for a metal's p."}, "notes": ["Our DFT code projects the states on free atoms' orbitals, made orthogonal by Löwdin's method, and our own script averages over energy, so counts and shares are approximate.", "A shell's centre is the mean energy of the middle 80% of its filled states, over all its element's atoms, and its marks are the means around their 10% and 90% points. Its count includes its share of the bonds, so a formally empty shell has one too.", "What a shell has below the lowest energy that is counted, as in the 2s bands of N, O and F, is left out, so its count can be short.", "Energies are from the valence-band top, and states are counted down to −12 eV, or −17 for Ge 4s. A shell may have gaps between its marks, so its centre is a mean and needn't be a level. Weight in a distant band can pull a mark far out, and the centre too.", "The shares of the highest filled and the lowest empty state are means over any states that are degenerate with them. Those within 0.3 eV can differ, since a flatter band nearby can outweigh that state.", "The empty d shell of Sr is projected on for the shares, and not for the counts.", "The d shell of Sr is wide enough to take in part of the neighbours' states, so its weight in the filled states can be too high.", "The remaining notes are on the crystal's structure and ground state.", "The gap in r²SCAN is typically 20 to 30% too narrow, by our tests."], "caution": "Some of these results are doubtful; see the notes after them.", "structure": {"cell": {"a": 7.916, "b": 9.329, "c": 5.881}, "sites": [["Sr", "4a", 0, 0, 0], ["Sr", "4b", 0.25, 0.1704, 0.4978], ["Ge", "4b", 0.25, 0.3047, 0.0073], ["O", "4b", 0.25, 0.1306, 0.8932], ["O", "4b", 0.25, 0.4311, 0.7821], ["O", "8c", 0.0717, 0.3143, 0.1867]], "relaxed_in": "r²SCAN", "starting_structure": "a calculated one from the Open Quantum Materials Database"}, "values": {"filled_shells": {"Ge 4s": {"electrons_per_atom": 0.5, "centre_eV": -6.05, "lower_mark_eV": -7.3, "upper_mark_eV": -5.9}, "Ge 4p": {"electrons_per_atom": 1.0, "centre_eV": -3.27, "lower_mark_eV": -3.7, "upper_mark_eV": -2.4}, "O 2p": {"electrons_per_atom": 5.2, "centre_eV": -1.62, "lower_mark_eV": -4.0, "upper_mark_eV": -0.5}}, "shares_within_0.3_eV_of_the_valence_band_top_percent": {"O 2p": 95, "Sr 4d": 2, "the rest": 3}, "shares_within_0.3_eV_of_the_conduction_band_bottom_percent": {"O 2p": 9, "Sr 4d": 6, "Ge 4s": 6, "Ge 4p": 1, "the rest": 78}, "shares_of_the_highest_filled_state_percent": {"O 2p": 96, "Sr 4d": 1, "the rest": 3}, "shares_of_the_lowest_empty_state_percent": {"O 2p": 6, "Sr 4d": 6, "Ge 4s": 5, "Ge 4p": 1, "the rest": 82}}, "ground_state": {"method": "r²SCAN", "program": "our DFT code", "energy_above_hull_meV_per_atom": 58, "magnetic_order": "none"}, "notes_on_the_results": {"notes": ["The rest of the states lies in shells that aren't named, such as most elements' outer s, or in no orbital, as between the atoms. At the conduction-band bottom it is so large that the named shells are a poor description. Most metals' empty p shells aren't projected on, so their neighbours' counts and shares take in part of that weight.", "The remaining notes are on the crystal's structure and ground state.", "The crystal lies 58 meV per atom above another structure of this formula, one from the Materials Project in space group Pna2_1."]}, "run_times": {"this_property": ["Our DFT code, r²SCAN single point with density of states, 2 runs (14 atoms, 100 k-points, 847-point k-mesh for the density of states): 34 to 64 s each on 16 vCPUs.", "Of these, the runs added for the analysis of the shells (methods run: r²SCAN) used 9.1 vCPU-minutes.", "Of these, the runs added for the analysis of the band edges (methods run: r²SCAN) used 17 vCPU-minutes.", "A calculation may also rest on runs that weren't added for it."]}}